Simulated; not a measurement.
{"formula": "CaB2S4", "space_group": "Cccm", "property": "spin–orbit splittings at the band edges", "method": {"name": "r²SCAN with spin–orbit coupling", "program": "dft", "known_error": "In our tests on 11 semiconductors with no atom heavier than tellurium, r²SCAN's split-off energies were typically 5% under the measured ones (in Carrier and Wei, arXiv:cond-mat/0403409), while its gaps are usually too narrow, and its spin splittings have had only one test against measurement (Sakano et al., arXiv:1205.3005)."}, "notes": ["The bands, and so the gap, were made self-consistent with spin–orbit coupling, with no atom moved.", "The crystal has an inversion, which with time reversal keeps every level twofold, so no band's spins are split.", "Coordinates of k are in the reciprocal axes of the conventional cell.", "The remaining notes are on the crystal's structure and ground state.", "The gap in r²SCAN is typically 20 to 30% too narrow, by our tests."], "values": {"r²SCAN_gap_without_the_coupling_eV": 2.5, "r²SCAN_gap_with_the_coupling_eV": 2.5, "valence_top_at": "Γ", "conduction_bottom_at": "zone-boundary point k = (0, 1, 0)", "valence_spin_splitting_meV": 0, "valence_spin_splitting_coefficient_α_eV_Å": 0, "conduction_spin_splitting_meV": 0, "conduction_spin_splitting_coefficient_α_eV_Å": 0}, "structure": {"cell": {"a": 5.179, "b": 9.852, "c": 9.879}, "sites": [["Ca", "4a", 0, 0, 0.25], ["B", "8l", 0.0004, 0.2549, 0], ["S", "8k", 0.25, 0.25, 0.1454], ["S", "8l", 0.2427, 0.8955, 0]], "relaxed_in": "r²SCAN", "starting_structure": "a guess, made by putting other elements into another crystal's structure, and relaxing or resizing it with learned potentials"}, "ground_state": {"method": "r²SCAN", "program": "dft", "energy_above_hull_meV_per_atom": 0, "magnetic_order": "none"}, "notes_on_the_results": {"notes": ["Without the coupling, the valence edge at Γ has three levels within 187 meV. With it, the second pair of levels there lies 144 meV lower than the first, and the third 206 meV lower. The closest fit to one threefold level has a split-off energy of 73 meV. That doesn't count as a value, since unrelated levels can fit an energy so far under their spread by chance.", "Without the coupling, the conduction edge isn't a threefold level that lies clear of the other bands, so it gets no split-off energy."]}, "run_times": {"this_property": ["r²SCAN+SOC single point with band energies (14 atoms, 48 k-points, with a search for the band edges over many further k-points): 13 s on 16 vCPUs (AMD EPYC)."]}}